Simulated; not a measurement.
{"formula": "Rb2InHCl6", "space_group": "Cm", "property": "Bader charges", "method": {"name": "r²SCAN+rVV10, with Bader's analysis of the density", "program": "our DFT code", "known_error": "In our tests on over 100 crystals, our DFT code's and VASP's mean charges of an element differed by 0.01 e in the median, and by about 0.3 e at most, in perchlorates, where our DFT code's match a calculation with all the electrons."}, "notes": ["Sites are numbered by element in the order of the structure's list, and are given only where an element's atoms differ by 0.05 e or more.", "A Bader charge is not an oxidation state: in a salt it's usually smaller, and in an alloy it also counts how the atoms share the space.", "Our own script averages the atoms' charges, and gives any maximum of the density on a bond between two like atoms of a non-metal or metalloid to those atoms.", "The remaining notes are on the crystal's structure and ground state.", "The gap of a halide in r²SCAN+rVV10 is typically 25 to 35% too narrow, by our tests."], "caution": "The crystal's structure or ground state is in some doubt; see the notes after the results.", "values": {"mean_charges_e": {"Rb": 0.88, "In": 1.7, "H": 0.37, "Cl": -0.64}, "charges_of_unlike_sites_e": {"Cl1": -0.68, "Cl2": -0.68, "Cl3": -0.68, "Cl4": -0.39, "Cl5": -0.7}, "mean_basin_volumes_Å3": {"Rb": 28.6, "In": 14.3, "H": 3.9, "Cl": 31.9}}, "structure": {"cell": {"a": 9.279, "b": 10.93, "c": 6.776, "beta": 128.97}, "sites": [["Rb", "4b", 0, 0.2417, 0], ["In", "2a", 0.4503, 0, 0.4783], ["H", "2a", -0.0713, 0, 0.4899], ["Cl", "2a", 0.1606, 0, 0.4092], ["Cl", "2a", 0.3272, 0, 0.0358], ["Cl", "2a", 0.6955, 0, 0.9426], ["Cl", "2a", 0.8469, 0, 0.59], ["Cl", "4b", 0.4947, 0.2255, 0.4915]], "relaxed_in": "r²SCAN+rVV10", "starting_structure": "a calculated one from the Alexandria database"}, "ground_state": {"method": "r²SCAN+rVV10", "program": "our DFT code", "energy_above_hull_meV_per_atom": 25, "magnetic_order": "none"}, "notes_on_the_results": {"notes": ["The remaining notes are on the crystal's structure and ground state.", "The crystal's relaxation moved far from the starting structure."]}, "run_times": {"this_property": ["Our DFT code, r²SCAN+rVV10 single point with Bader charges (10 atoms, 150 k-points): 12 s on 16 vCPUs (Intel Xeon)."]}}